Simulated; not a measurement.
{"formula": "KNaGeO3", "space_group": "Pna2_1", "property": "surface energy and band edges", "of": {"face": "(0 1 0)", "termination": "K, with O at 0.29 Å beneath it as cut"}, "method": {"name": "r²SCAN on a slab, with HSE06 for the band edges that are marked so", "program": "dft", "known_error": "In our tests on ten faces, ionisation energies were on average 0.4 eV off in HSE06 and 0.8 in r²SCAN, and up to 1.1 and 1.7 too low (MgO), and seven faces' affinities 0.3 and 0.4 eV off on average, and up to 0.9 and 1.2; the surface energy is untested."}, "notes": ["The cut breaks 24.4 K–O (2.83 to 3.17 Å) and 6.1 Na–O (2.24 Å) bonds per nm², for the two new faces together.", "The slab is bare and stoichiometric. A learned potential (PET-OMat) chose its cut and starting positions, from which r²SCAN relaxed it, with its middle held. A reconstruction may have been missed.", "The remaining notes are on the crystal's structure and ground state.", "The gap in r²SCAN is typically 20 to 30% too narrow, by our tests."], "caution": "Some of these results are doubtful; see the notes after them.", "structure": {"cell": {"a": 6.89, "b": 10.643, "c": 4.765}, "sites": [["K", "4a", 0.1153, 0.2351, 0], ["Na", "4a", 0.1221, 0.9175, 0.0165], ["Ge", "4a", 0.1296, 0.5501, 0.9772], ["O", "4a", 0.0839, 0.531, 0.6031], ["O", "4a", 0.1341, 0.7078, 0.0444], ["O", "4a", 0.1633, 0.9614, 0.5352]], "relaxed_in": "r²SCAN", "starting_structure": "a calculated one from the Materials Project", "slab": {"atoms": 48, "thickness_A": 21.3, "surface_cell": {"a": 4.76, "b": 6.89, "gamma": 90.0}}}, "values": {"surface_energy_J_per_m2": 0.53, "ionisation_energy_eV": 3.8, "electron_affinity_eV": -0.13, "ionisation_energy_hse06_eV": 4.6, "electron_affinity_hse06_eV": -0.41, "tensile_surface_stress_averaged_over_directions_N_per_m": 0.2, "outer_atoms_move_out_from_slab_middle_A": {"K": 0.06}}, "ground_state": {"method": "r²SCAN", "program": "dft", "energy_above_hull_meV_per_atom": 0, "magnetic_order": "none"}, "notes_on_the_results": {"notes": ["The surface energy isn't converged with thickness: a thinner slab gives 0.48 J/m².", "The slab's lowest empty level lies 0.6 eV below the crystal's conduction band. It isn't counted as a state of the face, since it is bound by under 0.7 eV, if at all, and so probably spreads into the vacuum.", "The surface stress isn't converged with thickness: a thinner slab gives 0.6 N/m."]}, "run_times": {"this_property": ["The learned potential PET-OMat, first guess at the structure, which DFT may not use (24 atoms): 9 s on 4 vCPUs (AMD EPYC).", "The learned potential PET-OMat, screening and relaxations of candidate slabs, 3 runs (at most 128 atoms): from 3.2 min (1 face) to 12 min (15 faces) on 16 vCPUs, summing to 19 min.", "r²SCAN relaxation in a fixed cell, 8 runs (cell with vacuum): from 19 s (24 atoms, 12 k-points, 9 steps) to 55 s (72 atoms, 8 k-points, 6 steps) on 16 vCPUs (AMD EPYC), summing to 4.4 min.", "r²SCAN single point, 7 runs: from 13 s (24 atoms, 45 k-points) to 21 s (48 atoms, 3 k-points, cell with vacuum) on 4 vCPUs (AMD EPYC), summing to 2.0 min.", "r²SCAN single point, 8 runs (cell with vacuum): from 11 s (48 atoms, 6 k-points) to 33 s (72 atoms, 10 k-points) on 16 vCPUs (AMD EPYC), summing to 3.0 min.", "r²SCAN single point with band energies, 4 runs (cell with vacuum): from 48 s (48 atoms, 15 k-points, bands at 29 k-points) to 84 s (72 atoms, 10 k-points, bands at 22 k-points) on 16 vCPUs (AMD EPYC), summing to 4.6 min.", "r²SCAN single point with band energies, 2 runs (24 atoms, bands at 1 k-point): 9 s (16 k-points) and 11 s (30 k-points) on 4 vCPUs (AMD EPYC).", "HSE06 single point, 5 runs: from 22 s (24 atoms, 16 k-points) to 99 s (48 atoms, 6 k-points, cell with vacuum) on 16 vCPUs (AMD EPYC), summing to 4.5 min.", "Together these used 9.5 vCPU-hours.", "These runs were for 4 cuts of its faces together."]}}